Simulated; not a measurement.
{"formula": "Ti3Ag2", "space_group": "I4/mmm", "property": "electric field gradients and quadrupole couplings", "method": {"name": "r²SCAN", "program": "dft", "known_error": "In our tests on 74 crystals, none a known magnet or with a U, 83 quadrupole couplings lay typically 10% from the measured ones, but small ones can be far off, and in four salts with nearly degenerate d orbitals Fe's Mössbauer splittings were mostly 1.6 to 3 times too large."}, "notes": ["The gradients are for atoms at rest. Vzz is the tensor's principal value of largest size. A coupling is the size of eQVzz/h, for the isotope's tabulated quadrupole moment Q (Stone, IAEA, INDC(NDS)-0833, 2021). A site's number counts its element's sites in the structure's order.", "The remaining notes are on the crystal's structure and ground state.", "r²SCAN can give a metal moments that are too large, or that the real one lacks, and can choose the wrong order."], "caution": "Some of these results are doubtful; see the notes after them.", "values": {"sites": {"Ti1": {"Vzz_1e21_V_per_m2": 2.63, "asymmetry": 0.03, "Vzz_axis": "along c (towards a neighbouring Ag)", "isotope": "49Ti", "quadrupole_coupling_size_MHz": 15.7, "highest_NQR_line_MHz": 3.37}, "Ti2": {"Vzz_1e21_V_per_m2": 1.43, "asymmetry": 0.26, "Vzz_axis": "along c", "isotope": "49Ti", "quadrupole_coupling_size_MHz": 8.55, "highest_NQR_line_MHz": 1.82}, "Ag": {"Vzz_1e21_V_per_m2": -6.25, "asymmetry": 0.02}}}, "structure": {"cell": {"a": 3.295, "c": 15.786}, "sites": [["Ti", "2a", 0, 0, 0], ["Ti", "4e", 0, 0, 0.3976], ["Ag", "4e", 0, 0, 0.1992]], "relaxed_in": "r²SCAN", "starting_structure": "a calculated one from the Alexandria database"}, "ground_state": {"method": "r²SCAN", "program": "dft", "energy_above_hull_meV_per_atom": 46, "magnetic_order": "ferrimagnetic"}, "notes_on_the_results": {"notes": ["At Ag, a coarser mesh of k-points may change the gradient by up to a quarter, or by 0.04 × 10²¹ V/m² where it is small.", "The gradients are those of the magnetic state, whose order, uneven filling of the orbitals or slight distortion can give a site a gradient or an asymmetry that the structure's symmetry forbids. Where it makes a site's atoms differ, the largest is given. Vzz runs from +2.51 to +2.63 at Ti1 and from +1.38 to +1.43 at Ti2. An NQR line leaves out the hyperfine field of that order, which would split it."]}, "run_times": {"this_property": ["r²SCAN single point with electric field gradients, 2 runs (10 atoms, spin-polarised): 61 s (1,080 k-points) and 2.7 min (2,496 k-points) on 16 vCPUs (AMD EPYC)."]}}